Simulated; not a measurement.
{"material": "amorphous Ta₇₄Zr₂₁Si₅ oxide", "nominal_atomic_percent": {"O": 70.33, "Si": 1.48, "Ta": 21.96, "Zr": 6.23}, "how_its_cells_were_made": "The learned potential PET-MAD-S 1.6 cooled 6 melts of about 100 atoms (starting temperature 3900 to 4400 K) at 85 to 98 K/ps, with its pressure corrected to DFT's, to 45% of their starting temperature, and then to 300 K in a few ps. VASP, in r²SCAN+rVV10 without spin, then relaxed each glass's atoms and volume at 0 K. Springs kept the hot anions from pairing. So fast a quench leaves more disorder than a real glass has, and the composition may really crystallise or unmix.", "cell": "Number 1 of 6. One cell's values scatter about the glass's.", "atoms_in_the_cell": {"O": 71, "Si": 2, "Ta": 22, "Zr": 6}, "structure": {"method": "A learned potential's quench, last relaxed in r²SCAN+rVV10 by our DFT code.", "cubic_cell_side_angstrom": 11.283, "positions_angstrom": {"O": [[1.24, 4.87, 8.9], [2.72, 4.96, 6.75], [8.47, 4.55, 9.08], [3.89, 0.58, 1.9], [8.21, 8.51, 9.27], [5.19, 9.14, 8.76], [8.19, 5.62, 6.72], [3.27, 10.27, 7.19], [3.21, 3.18, 8.78], [7.81, 4.32, 4.41], [8.66, 9.41, 6.8], [3.68, 0.36, 9.59], [1.0, 1.24, 7.89], [1.46, 7.81, 6.16], [8.08, 10.65, 10.81], [8.6, 2.1, 3.06], [10.44, 2.94, 9.49], [6.33, 10.37, 6.94], [1.44, 10.82, 1.69], [1.69, 5.89, 4.24], [6.37, 0.43, 9.09], [10.47, 6.12, 5.33], [9.69, 4.95, 2.32], [3.49, 4.18, 0.19], [11.04, 0.36, 10.53], [4.57, 4.33, 4.81], [1.87, 8.9, 3.64], [0.41, 2.11, 2.57], [2.69, 8.19, 8.62], [8.5, 7.06, 1.17], [7.47, 1.7, 6.05], [7.0, 10.8, 4.32], [3.65, 8.12, 11.14], [6.27, 8.56, 0.36], [7.0, 7.73, 6.3], [9.99, 7.1, 7.78], [4.34, 1.27, 6.94], [8.18, 9.57, 2.23], [3.0, 0.06, 4.42], [4.32, 9.2, 2.46], [2.08, 2.67, 5.44], [6.03, 4.16, 9.68], [6.05, 3.98, 7.01], [9.98, 0.1, 1.81], [0.84, 5.34, 1.08], [3.39, 6.53, 2.04], [11.24, 7.01, 9.97], [10.33, 4.0, 7.18], [0.13, 9.59, 8.51], [10.03, 5.1, 10.85], [6.89, 0.68, 1.85], [1.03, 10.61, 6.12], [8.34, 7.08, 4.18], [5.43, 1.82, 3.95], [1.64, 1.96, 0.13], [10.52, 3.38, 4.58], [7.97, 1.97, 10.37], [10.43, 8.54, 5.04], [6.11, 6.86, 8.57], [9.38, 0.06, 4.67], [5.59, 3.71, 2.09], [2.62, 3.74, 3.0], [11.13, 7.4, 2.59], [9.98, 8.67, 11.19], [5.13, 2.28, 0.11], [6.04, 6.73, 2.52], [5.26, 6.16, 0.03], [10.04, 2.63, 0.77], [7.55, 4.4, 0.66], [3.72, 5.75, 9.04], [9.0, 0.46, 8.5]], "Si": [[2.74, 4.67, 8.34], [7.83, 0.51, 9.71]], "Ta": [[9.52, 4.57, 5.66], [4.85, 7.69, 1.42], [1.62, 9.26, 7.24], [10.2, 8.37, 9.23], [5.57, 4.33, 0.23], [7.88, 11.17, 5.86], [10.1, 3.13, 2.75], [0.7, 7.57, 4.27], [8.87, 3.55, 10.87], [2.89, 10.4, 2.87], [9.02, 7.59, 5.86], [8.09, 8.97, 0.51], [4.77, 11.19, 8.13], [2.53, 4.95, 1.63], [4.17, 7.55, 9.47], [0.32, 0.92, 1.08], [8.46, 0.1, 2.95], [6.89, 8.69, 7.83], [2.73, 4.35, 4.94], [6.85, 5.08, 8.21], [5.38, 1.7, 2.09], [10.78, 1.22, 8.93]], "Zr": [[10.54, 6.67, 0.83], [2.39, 0.86, 6.21], [10.64, 5.18, 8.86], [6.24, 3.19, 5.14], [3.32, 2.14, 10.43], [7.78, 5.85, 2.77]]}}, "density": {"method": "The volume that VASP's r²SCAN+rVV10 gave after the learned potential's quench.", "known_error": "It was 4% from the measured density (root mean square) in 45 oxide glasses and dense films.", "g_per_cm3": 6.61}, "thermal_conductivity": {"method": "Calculated by the harmonic theory of Allen and Feldman, in r²SCAN+rVV10 without spin, by our plane-wave PAW DFT code. That relaxed the cell's atoms again at its volume, to 0.003 eV/Å, and found its force constants by perturbation theory, at 500 eV and Γ. They were interpolated to 4×4×4 wavevectors, with the long-ranged forces of the Born charges. A mode's diffusivity sums its couplings to the others by the heat flux, and we gave that sum's delta function a Gaussian's standard deviation of 1.1 meV, which is four spacings of the lower half of the modes. The modes have Bose–Einstein statistics, and the structure is frozen at every temperature. Anharmonicity, the long free paths of sound waves, any electrons' heat and a film's interfaces are left out.", "known_error": "It usually reads low, and it failed its check on films. For about 55 bulk oxide glasses at room temperature, it gave a median 0.8 of the measured value, and 0.65 to 1.1 for eight in ten. About a quarter of those were measured as diffusivities, which we multiplied by our own heat capacities. For 19 oxide and nitride films the median was 0.8 too, but that range was 0.5 to 1.6, and it predicted the changes between one laboratory's films no better than assuming none. In–Zn and In–Ga–Zn oxides read 0.45 to 0.75, and no oxide of Hf or Zr could be checked. Other temperatures are nearly unchecked, and the cold values can be much lower still, as Si₃N₄'s was at 100 K.", "cautions": ["Some of these results are doubtful; see the notes after them."], "at_300_k_w_per_m_k": 0.643, "along_x_y_and_z_at_300_k_w_per_m_k": [0.638, 0.611, 0.681], "by_temperature_w_per_m_k": {"100 K": 0.356, "150 K": 0.467, "200 K": 0.544, "250 K": 0.601, "300 K": 0.643, "400 K": 0.699, "500 K": 0.732, "600 K": 0.753}, "notes_on_the_results": {"cautions": ["In this cell, some interpolated modes away from Γ are imaginary, and are left out."]}}, "dielectric_response": {"method": "Perturbation theory in r²SCAN+rVV10 by our DFT code, on a shifted 2×2×2 mesh, with the ions' part from the harmonic modes at Γ. One soft mode can dominate that part in a cell.", "known_error": "These weren't themselves checked against measurements. In 356 oxide cells both constants were a median 2% above those of a method in VASP, whose static constant erred by about 25% against measured oxides. That one was 1.6 to 1.8 times too high for five of nine films with much La or Zr, and only 0.4 to 0.6 of the four highest measured constants, those of Nb₂O₅, SrTa₂O₆, LaLuO₃ and a bismuth borate.", "electronic_dielectric_constant": 4.03, "static_dielectric_constant": 16.9, "mean_born_charges_e": {"O": -2.4, "Si": 4.23, "Ta": 5.88, "Zr": 5.47}}, "run_times": ["r²SCAN+rVV10 relaxation, perturbation theory with a field and Allen–Feldman sums in our DFT code (101 atoms): 624 s on 16 vCPUs (AMD EPYC)."]}